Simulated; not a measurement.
{"formula": "Rb2GeO3", "space_group": "P2_1/c", "property": "effective masses", "method": {"name": "r²SCAN without spin–orbit coupling or phonons, as the bare bands' conductivity masses, averaged over each edge's carriers at 300 K", "program": "The DFT code and BoltzTraP2 26.3.1", "known_error": "We have no test on bands as narrow as its holes', whose masses depend strongly on the functional, and whose real carriers often hop as small polarons, while in our tests the electrons' masses of 12 semiconductors were 8% off HSE06's."}, "notes": ["A carrier's mass is the harmonic mean over directions.", "The distance to the next band is the least at one k-point, among the states within 0.1 eV of the edge.", "A density-of-states mass gives the effective density of states at 300 K, and can lie under the conductivity mass where a band isn't parabolic.", "Values are capped at 50 mₑ. A heavier mass is only rough, and the interpolation's noise can make it far too light.", "Coordinates of k are in the reciprocal axes of the conventional cell.", "The remaining notes are on the crystal's structure and ground state.", "The gap in r²SCAN is typically 20 to 30% too narrow, by our tests."], "values": {"electron_mass_mₑ": 0.44, "electron_masses_by_direction_mₑ": {"along b": 0.43, "at 20° from [101]": 0.44, "at 26° from a": 0.46}, "electron_density_of_states_mass_mₑ": 0.44, "effective_density_of_conduction_states_at_300_K_per_cm3": 7.2e+18, "conduction_bottom_at": "Γ", "distance_to_the_next_conduction_band_eV": 0.56, "hole_mass_mₑ": "over 50", "hole_masses_by_direction_mₑ": {"at 11° from the normal to the ab plane": 35, "along b": "over 50", "at 11° from a": "over 50"}, "hole_density_of_states_mass_mₑ": 24, "effective_density_of_valence_states_at_300_K_per_cm3": 3e+21, "valence_top_at": "zone-boundary point k = (0, 0.5, 0.5)", "distance_to_the_next_valence_band_eV": 0.0}, "structure": {"cell": {"a": 6.669, "b": 13.523, "c": 16.736, "beta": 107.34}, "sites": [["Rb", "4e", 0.0206, 0.1166, 0.4178], ["Rb", "4e", 0.1103, 0.1164, 0.8592], ["Rb", "4e", 0.1119, 0.6991, 0.3014], ["Rb", "4e", 0.2719, 0.5866, 0.5282], ["Rb", "4e", 0.3456, 0.5052, 0.7787], ["Rb", "4e", 0.4238, 0.6435, 0.9968], ["Ge", "4e", 0.1686, 0.1171, 0.6342], ["Ge", "4e", 0.2693, 0.1522, 0.0997], ["Ge", "4e", 0.4677, 0.2468, 0.2853], ["O", "4e", 0.0687, 0.582, 0.8533], ["O", "4e", 0.0987, 0.0615, 0.1133], ["O", "4e", 0.116, 0.235, 0.5801], ["O", "4e", 0.2747, 0.7289, 0.6588], ["O", "4e", 0.2875, 0.0395, 0.5798], ["O", "4e", 0.3032, 0.1943, 0.3361], ["O", "4e", 0.3451, 0.1395, 0.7379], ["O", "4e", 0.3904, 0.1329, 0.0237], ["O", "4e", 0.4748, 0.1714, 0.197]], "relaxed_in": "r²SCAN", "starting_structure": "a measured one from the Crystallography Open Database"}, "ground_state": {"method": "r²SCAN", "program": "dft", "energy_above_hull_meV_per_atom": 0, "magnetic_order": "none"}, "notes_on_the_results": {"notes": ["The valence band comes within 0.02 eV of its top at Γ too.", "Holes, whose edge lies at the zone-boundary point k = (0, 0.5, 0.5): 35.4 mₑ at 11° from the normal to the ab plane, 91 along b and 110 at 11° from a, with a harmonic mean of 63. Their band comes within 0.02 eV of that edge at Γ, where the gap counts as direct. Their density-of-states mass, with all bands and valleys, is 24.0 mₑ. Two bands meet at the edge, to within 5 meV.", "The interpolation failed our checks on a uniform k-mesh of 40 points, so these masses are from one of 108, with any finer points near the band edges."]}, "run_times": {"this_property": ["r²SCAN single point with band energies, 15 runs (72 atoms, 8 k-points): from 16 s (bands at 17 k-points) to 11 min (bands at 320 k-points) on 16 vCPUs, summing to 60 min.", "BoltzTraP2, band interpolation and Boltzmann transport, 2 runs (72 atoms, 37 bands): 14 s (285 irreducible k-points) and 38 s (1,093 irreducible k-points) on 4 vCPUs.", "Together these used 16 vCPU-hours."]}}